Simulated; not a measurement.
{"formula": "C2H5N4Cl", "space_group": "P2_1", "property": "Bader charges", "method": {"name": "r²SCAN+rVV10, with Bader's analysis of the density", "program": "our DFT code", "known_error": "In our tests on over 100 crystals, our DFT code's and VASP's mean charges of an element differed by 0.01 e in the median, and by about 0.3 e at most, in perchlorates, where our DFT code's match a calculation with all the electrons."}, "notes": ["Sites are numbered by element in the order of the structure's list, and are given only where an element's atoms differ by 0.05 e or more.", "A Bader charge is not an oxidation state: in a salt it's usually smaller, and in an alloy it also counts how the atoms share the space.", "Our own script averages the atoms' charges, and gives any maximum of the density on a bond between two like atoms of a non-metal or metalloid to those atoms.", "The remaining notes are on the crystal's structure and ground state.", "In a crystal of molecules, the gap in r²SCAN+rVV10 was typically 35 to 45% narrower than by G₀W₀ in our tests."], "structure": {"cell": {"a": 4.969, "b": 7.049, "c": 7.39, "beta": 90.3}, "sites": [["C", "2a", 0.0472, 0, 0.354], ["C", "2a", 0.0664, 0.8299, 0.2649], ["H", "2a", 0.1771, 0.0647, 0.4535], ["H", "2a", 0.2104, 0.7151, 0.2698], ["H", "2a", 0.2678, 0.7125, 0.6818], ["H", "2a", 0.3164, 0.2446, 0.072], ["H", "2a", 0.333, 0.0865, 0.9013], ["N", "2a", 0.1512, 0.3255, 0.8459], ["N", "2a", 0.1766, 0.5824, 0.7119], ["N", "2a", 0.2127, 0.1827, 0.9672], ["N", "2a", 0.3026, 0.478, 0.8325], ["Cl", "2a", 0.4611, 0.4221, 0.3209]], "relaxed_in": "r²SCAN+rVV10", "starting_structure": "a measured one from the Crystallography Open Database"}, "values": {"mean_charges_e": {"C": 0.45, "H": 0.37, "N": -0.5, "Cl": -0.76}, "charges_of_unlike_sites_e": {"C1": 0.49, "C2": 0.42, "H1": 0.19, "H2": 0.21, "H3": 0.54, "H4": 0.45, "H5": 0.46, "N1": -0.46, "N2": -0.8, "N3": -0.7, "N4": -0.03}, "mean_basin_volumes_Å3": {"C": 10.8, "H": 3.9, "N": 12.8, "Cl": 35.6}}, "ground_state": {"method": "r²SCAN+rVV10", "program": "our DFT code", "energy_above_hull_meV_per_atom": 339, "magnetic_order": "none"}, "notes_on_the_results": {"notes": ["The remaining notes are on the crystal's structure and ground state.", "Another structure of this formula, a measured one (COD 4504589) in space group P2_1/c, made of separate Cl and C₂H₅N₄ groups whose atoms are bonded differently, lies 57 meV per atom below the crystal."]}, "run_times": {"this_property": ["Our DFT code, r²SCAN+rVV10 single point with Bader charges (24 atoms, 144 k-points): 15 s on 16 vCPUs (AMD EPYC)."]}}